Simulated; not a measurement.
{"formula": "PbEr2S4", "space_group": "Pnma", "property": "infrared spectrum", "method": {"name": "r²SCAN, from the harmonic vibrations at Γ and the Born charges", "program": "our DFT code", "known_error": "In our tests of r²SCAN on 200 measured infrared and Raman lines of 41 crystals, half of the frequencies were within 1.6% and nine in ten within 7%, soft ones worst, but no intensity was compared with a measurement; none of those tests used our PAW files with 4f in the core."}, "notes": ["By symmetry, the optical modes are 14Ag + 7B1g + 14B2g + 7B3g, seen in Raman spectra alone; 13B1u + 6B2u + 13B3u, seen in infrared spectra alone; and 7Au, seen in neither.", "Only a few kinds of bond are examined in naming a mode's motion, so it may also stretch others.", "The lines are at their harmonic, transverse frequencies. Stability away from Γ wasn't calculated. Intensities are areas, averaged over directions and for a mole of the formula as it's written. A relative one has the largest as 100, and is null where symmetry forbids the line. Brackets give the direction of the field that is absorbed. Only the main shares of the kinetic energy are given.", "The values leave out spin–orbit coupling.", "The remaining notes are on the crystal's structure and ground state.", "Er is calculated as trivalent, with its 4f electrons held in the core, so their moment and levels are left out. Its PAW file is pslibrary's, regenerated with an added f projector that was set by agreement with VASP.", "The gap in r²SCAN is usually too narrow, but the 4f levels that are left out, above all Pr's and Tb's, can really lie inside a wide gap, and make the real one narrower still.", "With spin–orbit coupling a gap in r²SCAN is usually too narrow, so it needn't be nearer the real one than the gap without.", "The ground state's values with spin–orbit coupling are our DFT code's without it, plus the changes that VASP finds in r²SCAN, since our DFT code can't add it with our PAW files that hold 4f electrons in the core."], "caution": "Some of these results are doubtful; see the notes after them.", "values": {"infrared_active_lines": 32, "strongest_line_cm-1": 167, "its_intensity_km_per_mol": 1237, "total_intensity_km_per_mol": 4063, "highest_polar_longitudinal_frequency_cm-1": 342, "lines": [{"frequency_cm-1": 15, "symmetry": "B1g", "relative_intensity": null, "raman_active": true, "kinetic_energy": "Pb 100%"}, {"frequency_cm-1": 15, "symmetry": "Au", "relative_intensity": null, "raman_active": false, "kinetic_energy": "Pb 97%"}, {"frequency_cm-1": 16, "symmetry": "B2u (∥ b)", "relative_intensity": 8, "raman_active": false, "kinetic_energy": "Pb 67%, Er 24%"}, {"frequency_cm-1": 17, "symmetry": "B3g", "relative_intensity": null, "raman_active": true, "kinetic_energy": "Pb 100%"}, {"frequency_cm-1": 33, "symmetry": "Ag", "relative_intensity": null, "raman_active": true, "kinetic_energy": "Pb 68%, Er 28%"}, {"frequency_cm-1": 33, "symmetry": "B3u (∥ a)", "relative_intensity": 2, "raman_active": false, "kinetic_energy": "Pb 45%, Er 41%"}, {"frequency_cm-1": 37, "symmetry": "B1u (∥ c)", "relative_intensity": 0, "raman_active": false, "kinetic_energy": "Pb 70%, Er 24%"}, {"frequency_cm-1": 40, "symmetry": "Au", "relative_intensity": null, "raman_active": false, "kinetic_energy": "Er 80%, S 19%"}, {"frequency_cm-1": 40, "symmetry": "B3u (∥ a)", "relative_intensity": 16, "raman_active": false, "kinetic_energy": "Pb 59%, Er 25%, S 16%"}, {"frequency_cm-1": 43, "symmetry": "Ag", "relative_intensity": null, "raman_active": true, "kinetic_energy": "Pb 65%, Er 27%"}, {"frequency_cm-1": 48, "symmetry": "B2g", "relative_intensity": null, "raman_active": true, "kinetic_energy": "Pb 55%, Er 39%"}, {"frequency_cm-1": 49, "symmetry": "Ag", "relative_intensity": null, "raman_active": true, "kinetic_energy": "Pb 46%, Er 43%"}, {"frequency_cm-1": 51, "symmetry": "Au", "relative_intensity": null, "raman_active": false, "kinetic_energy": "Er 83%, S 16%"}, {"frequency_cm-1": 53, "symmetry": "B1u (∥ c)", "relative_intensity": 0, "raman_active": false, "kinetic_energy": "Er 61%, Pb 23%, S 16%"}, {"frequency_cm-1": 53, "symmetry": "B2u (∥ b)", "relative_intensity": 0, "raman_active": false, "kinetic_energy": "Er 84%"}, {"frequency_cm-1": 57, "symmetry": "B2g", "relative_intensity": null, "raman_active": true, "kinetic_energy": "Pb 72%, Er 24%"}, {"frequency_cm-1": 57, "symmetry": "B3u (∥ a)", "relative_intensity": 1, "raman_active": false, "kinetic_energy": "Er 57%, Pb 32%"}, {"frequency_cm-1": 60, "symmetry": "B1g", "relative_intensity": null, "raman_active": true, "kinetic_energy": "Er 86%"}, {"frequency_cm-1": 64, "symmetry": "B3g", "relative_intensity": null, "raman_active": true, "kinetic_energy": "Er 89%"}, {"frequency_cm-1": 69, "symmetry": "B3g", "relative_intensity": null, "raman_active": true, "kinetic_energy": "Er 89%"}, {"frequency_cm-1": 70, "symmetry": "B1g", "relative_intensity": null, "raman_active": true, "kinetic_energy": "Er 90%"}, {"frequency_cm-1": 75, "symmetry": "B1u (∥ c)", "relative_intensity": 7, "raman_active": false, "kinetic_energy": "Pb 51%, Er 37%"}, {"frequency_cm-1": 84, "symmetry": "B2g", "relative_intensity": null, "raman_active": true, "kinetic_energy": "Er 56%, Pb 30%"}, {"frequency_cm-1": 90, "symmetry": "B1u (∥ c)", "relative_intensity": 5, "raman_active": false, "kinetic_energy": "Er 68%, S 21%"}, {"frequency_cm-1": 93, "symmetry": "B2g", "relative_intensity": null, "raman_active": true, "kinetic_energy": "Er 60%, Pb 30%"}, {"frequency_cm-1": 94, "symmetry": "B3u (∥ a)", "relative_intensity": 0, "raman_active": false, "kinetic_energy": "Er 58%, S 24%, Pb 18%"}, {"frequency_cm-1": 103, "symmetry": "Ag", "relative_intensity": null, "raman_active": true, "kinetic_energy": "Er 71%, S 24%"}, {"frequency_cm-1": 109, "symmetry": "Ag", "relative_intensity": null, "raman_active": true, "kinetic_energy": "Er 87%"}, {"frequency_cm-1": 111, "symmetry": "B1u (∥ c)", "relative_intensity": 2, "raman_active": false, "kinetic_energy": "Er 67%, S 21%"}, {"frequency_cm-1": 116, "symmetry": "B3u (∥ a)", "relative_intensity": 2, "raman_active": false, "kinetic_energy": "Er 70%, S 23%"}, {"frequency_cm-1": 116, "symmetry": "B2g", "relative_intensity": null, "raman_active": true, "kinetic_energy": "Er 84%, S 16%"}, {"frequency_cm-1": 130, "symmetry": "Ag", "relative_intensity": null, "raman_active": true, "kinetic_energy": "Er 51%, S 40%"}, {"frequency_cm-1": 130, "symmetry": "B2g", "relative_intensity": null, "raman_active": true, "kinetic_energy": "Er 74%, S 20%"}, {"frequency_cm-1": 137, "symmetry": "Ag", "relative_intensity": null, "raman_active": true, "kinetic_energy": "S 62%, Er 33%"}, {"frequency_cm-1": 138, "symmetry": "B3u (∥ a)", "relative_intensity": 25, "raman_active": false, "kinetic_energy": "S 76%, Er 20%"}, {"frequency_cm-1": 141, "symmetry": "B2g", "relative_intensity": null, "raman_active": true, "kinetic_energy": "S 79%, Er 19%"}, {"frequency_cm-1": 145, "symmetry": "B1u (∥ c)", "relative_intensity": 0, "raman_active": false, "kinetic_energy": "S 91%"}, {"frequency_cm-1": 161, "symmetry": "B3u (∥ a)", "relative_intensity": 0, "raman_active": false, "kinetic_energy": "S 75%, Er 23%"}, {"frequency_cm-1": 162, "symmetry": "B1u (∥ c)", "relative_intensity": 66, "raman_active": false, "kinetic_energy": "S 71%, Er 28%"}, {"frequency_cm-1": 167, "symmetry": "B2u (∥ b)", "relative_intensity": 100, "raman_active": false, "kinetic_energy": "S 76%, Er 24%", "motion": "stretches Er–S"}, {"frequency_cm-1": 175, "symmetry": "Ag", "relative_intensity": null, "raman_active": true, "kinetic_energy": "S 62%, Er 35%"}, {"frequency_cm-1": 180, "symmetry": "B1g", "relative_intensity": null, "raman_active": true, "kinetic_energy": "S 89%", "motion": "stretches Er–S"}, {"frequency_cm-1": 181, "symmetry": "Au", "relative_intensity": null, "raman_active": false, "kinetic_energy": "S 85%", "motion": "stretches Er–S"}, {"frequency_cm-1": 182, "symmetry": "B3g", "relative_intensity": null, "raman_active": true, "kinetic_energy": "S 92%", "motion": "stretches Er–S"}, {"frequency_cm-1": 192, "symmetry": "Au", "relative_intensity": null, "raman_active": false, "kinetic_energy": "S 87%", "motion": "stretches Er–S"}, {"frequency_cm-1": 197, "symmetry": "B2u (∥ b)", "relative_intensity": 0, "raman_active": false, "kinetic_energy": "S 89%", "motion": "stretches Er–S"}, {"frequency_cm-1": 198, "symmetry": "B3u (∥ a)", "relative_intensity": 39, "raman_active": false, "kinetic_energy": "S 81%, Er 19%", "motion": "stretches Er–S"}, {"frequency_cm-1": 201, "symmetry": "B1u (∥ c)", "relative_intensity": 0, "raman_active": false, "kinetic_energy": "S 81%, Er 19%", "motion": "stretches Er–S"}, {"frequency_cm-1": 201, "symmetry": "Au", "relative_intensity": null, "raman_active": false, "kinetic_energy": "S 96%", "motion": "stretches Er–S"}, {"frequency_cm-1": 206, "symmetry": "B2g", "relative_intensity": null, "raman_active": true, "kinetic_energy": "S 85%"}, {"frequency_cm-1": 209, "symmetry": "B2u (∥ b)", "relative_intensity": 8, "raman_active": false, "kinetic_energy": "S 98%", "motion": "stretches Er–S"}, {"frequency_cm-1": 216, "symmetry": "B3g", "relative_intensity": null, "raman_active": true, "kinetic_energy": "S 93%", "motion": "stretches Er–S"}, {"frequency_cm-1": 217, "symmetry": "B1g", "relative_intensity": null, "raman_active": true, "kinetic_energy": "S 94%", "motion": "stretches Er–S"}, {"frequency_cm-1": 218, "symmetry": "B3u (∥ a)", "relative_intensity": 0, "raman_active": false, "kinetic_energy": "S 87%", "motion": "stretches Er–S"}, {"frequency_cm-1": 218, "symmetry": "B2g", "relative_intensity": null, "raman_active": true, "kinetic_energy": "S 91%", "motion": "stretches Er–S"}, {"frequency_cm-1": 222, "symmetry": "Ag", "relative_intensity": null, "raman_active": true, "kinetic_energy": "S 92%", "motion": "stretches Er–S"}, {"frequency_cm-1": 222, "symmetry": "B3g", "relative_intensity": null, "raman_active": true, "kinetic_energy": "S 98%", "motion": "stretches Er–S"}, {"frequency_cm-1": 223, "symmetry": "B1g", "relative_intensity": null, "raman_active": true, "kinetic_energy": "S 98%", "motion": "stretches Er–S"}, {"frequency_cm-1": 228, "symmetry": "B2g", "relative_intensity": null, "raman_active": true, "kinetic_energy": "S 98%", "motion": "stretches Er–S"}, {"frequency_cm-1": 228, "symmetry": "Ag", "relative_intensity": null, "raman_active": true, "kinetic_energy": "S 96%", "motion": "stretches Er–S"}, {"frequency_cm-1": 231, "symmetry": "B1u (∥ c)", "relative_intensity": 1, "raman_active": false, "kinetic_energy": "S 87%", "motion": "stretches Er–S"}, {"frequency_cm-1": 234, "symmetry": "B3g", "relative_intensity": null, "raman_active": true, "kinetic_energy": "S 95%", "motion": "stretches Er–S"}, {"frequency_cm-1": 235, "symmetry": "B1g", "relative_intensity": null, "raman_active": true, "kinetic_energy": "S 95%", "motion": "stretches Er–S"}, {"frequency_cm-1": 236, "symmetry": "Au", "relative_intensity": null, "raman_active": false, "kinetic_energy": "S 96%", "motion": "stretches Er–S"}, {"frequency_cm-1": 237, "symmetry": "B2u (∥ b)", "relative_intensity": 2, "raman_active": false, "kinetic_energy": "S 96%", "motion": "stretches Er–S"}, {"frequency_cm-1": 243, "symmetry": "B1u (∥ c)", "relative_intensity": 23, "raman_active": false, "kinetic_energy": "S 93%", "motion": "stretches Er–S"}, {"frequency_cm-1": 252, "symmetry": "Ag", "relative_intensity": null, "raman_active": true, "kinetic_energy": "S 97%", "motion": "stretches Er–S"}, {"frequency_cm-1": 253, "symmetry": "Ag", "relative_intensity": null, "raman_active": true, "kinetic_energy": "S 94%", "motion": "stretches Er–S"}, {"frequency_cm-1": 253, "symmetry": "B2g", "relative_intensity": null, "raman_active": true, "kinetic_energy": "S 96%", "motion": "stretches Er–S"}, {"frequency_cm-1": 259, "symmetry": "B3u (∥ a)", "relative_intensity": 12, "raman_active": false, "kinetic_energy": "S 96%", "motion": "stretches Er–S"}, {"frequency_cm-1": 274, "symmetry": "B1u (∥ c)", "relative_intensity": 1, "raman_active": false, "kinetic_energy": "S 90%", "motion": "stretches Er–S"}, {"frequency_cm-1": 274, "symmetry": "B3u (∥ a)", "relative_intensity": 2, "raman_active": false, "kinetic_energy": "S 93%", "motion": "stretches Er–S"}, {"frequency_cm-1": 278, "symmetry": "B2g", "relative_intensity": null, "raman_active": true, "kinetic_energy": "S 91%", "motion": "stretches Er–S"}, {"frequency_cm-1": 282, "symmetry": "Ag", "relative_intensity": null, "raman_active": true, "kinetic_energy": "S 99%", "motion": "stretches Er–S"}, {"frequency_cm-1": 297, "symmetry": "B1u (∥ c)", "relative_intensity": 0, "raman_active": false, "kinetic_energy": "S 97%", "motion": "stretches Er–S"}, {"frequency_cm-1": 300, "symmetry": "B3u (∥ a)", "relative_intensity": 0, "raman_active": false, "kinetic_energy": "S 86%", "motion": "stretches Er–S"}, {"frequency_cm-1": 301, "symmetry": "B2g", "relative_intensity": null, "raman_active": true, "kinetic_energy": "S 96%", "motion": "stretches Er–S"}, {"frequency_cm-1": 331, "symmetry": "B3u (∥ a)", "relative_intensity": 0, "raman_active": false, "kinetic_energy": "S 99%", "motion": "stretches Er–S"}, {"frequency_cm-1": 332, "symmetry": "B1u (∥ c)", "relative_intensity": 4, "raman_active": false, "kinetic_energy": "S 95%", "motion": "stretches Er–S"}, {"frequency_cm-1": 337, "symmetry": "Ag", "relative_intensity": null, "raman_active": true, "kinetic_energy": "S 96%", "motion": "stretches Er–S"}, {"frequency_cm-1": 338, "symmetry": "B2g", "relative_intensity": null, "raman_active": true, "kinetic_energy": "S 95%", "motion": "stretches Er–S"}]}, "structure": {"cell": {"a": 11.982, "b": 3.939, "c": 14.298}, "sites": [["Pb", "4c", 0.2251, 0.25, 0.163], ["Er", "4c", 0.0607, 0.25, 0.3907], ["Er", "4c", 0.0835, 0.25, 0.8994], ["S", "4c", 0.0878, 0.25, 0.5766], ["S", "4c", 0.2942, 0.25, 0.8306], ["S", "4c", 0.3734, 0.25, 0.527], ["S", "4c", 0.4827, 0.25, 0.2876]], "relaxed_in": "r²SCAN", "starting_structure": "a calculated one from the Materials Project"}, "ground_state": {"method": "r²SCAN", "program": "our DFT code", "energy_above_hull_meV_per_atom": 0, "magnetic_order_without_4f_moments": "none"}, "notes_on_the_results": {"notes": ["The Born charges, as means over directions and each element's atoms, are 3.96 for Pb, 3.96 for Er and −2.97 for S. A line's dipole needn't follow from the mean Born charges, since their principal values run from −3.45 to −2.16 for S.", "The polar mode at 16 cm⁻¹ is so soft that a small error in the forces would move it far.", "The lowest vibration at Γ, at 15 cm⁻¹, is too near zero to tell whether the crystal would distort.", "The remaining notes are on the crystal's structure and ground state.", "The ground state's band edges weren't searched for again with spin–orbit coupling, so its gap with that may be too wide."]}, "run_times": {"this_property": ["Our DFT code, r²SCAN DFPT Γ-point phonons, permittivity and Born charges with their ground state (28 atoms, 24 k-points, 160-point k-mesh for the field's response in a reduced basis): 32 min on 16 vCPUs (Intel Xeon).", "Our DFT code, r²SCAN DFPT Γ-point phonons with their ground state (28 atoms, 108 k-points): 82 min on 16 vCPUs (Intel Xeon).", "Together these used 30 vCPU-hours."]}}